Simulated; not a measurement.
{"formula": "Ba2CaCr2O6", "space_group": "I4/mmm", "property": "lattice thermal conductivity", "of": {"temperature_K": 600}, "method": {"name": "the phonons' Boltzmann equation with three-phonon, four-phonon and isotope scattering but none by spins, and wave-like tunnelling between branches, on forces from r²SCAN+U", "program": "The DFT code, phono3py 4.13 and FourPhonon 1.3, with our own scripts for the force constants", "known_error": "In our test of r²SCAN near 300 K on 7 crystals with such strongly damped phonons, it was typically a factor of 1.4 from the measured value, and mostly too low. None of those was a metal or a magnet, or held hydrogen."}, "notes": ["The crystal is taken as perfectly ordered, and any mixing of its elements on one kind of site, as in a solid solution, would usually lower the conductivity, and greatly if their masses differ widely.", "The conductivity is a mean over directions, for the perfect lattice as it is at 0 K, whether or not that survives to this temperature.", "The force constants were fitted to the forces in 80 randomly displaced supercells, with Born charges found by perturbation theory with PBEsol+U, on the crystal as relaxed in that, with a U of 2.8 eV on Cr.", "The forces are those of the antiferromagnetic state that was calculated, at 0 K. Heat that the spins carry is left out, and so is their scattering of phonons. That scattering would lower the lattice's part, above all where the spins are disordered. In our test at 300 K, MnF₂, MnO and MnTe, and NiO and Fe₂O₃ with a U, came out at 0.7 to 1.4 times their measured conductivities, but Cr₂O₃ at 3.4 times.", "The strongest bonds set the cubic forces' share, which says little of a loosely held atom.", "The carriers' medians are weighted by the heat that each mode carries, and that of the free path needn't be the product of the other two. These medians follow whichever modes still carry the heat, so more scattering can raise them.", "The carriers' speed along a direction is only its part that way, and the figures that name no direction are of the mean.", "Branches are counted from the lowest at each wavevector.", "The phonons' mesh has 726 wavevectors, and a listed mode's share of the heat is that of all its equivalent wavevectors together. The modes nearest Γ also stand for the longer waves that the mesh misses, so their shares, and those of the lowest frequencies, depend on the mesh.", "Tunnelling between branches is in the conductivity, and is left out of the shares of the heat and of the medians.", "The heat capacity and the diffusivity too are the vibrations' alone.", "Wavevectors q are in the reciprocal axes of the conventional cell.", "The remaining notes are on the crystal's structure and ground state.", "In our tests on oxides, the gap in r²SCAN with a U missed measured ones by 0.5 eV on average, and was about as often too wide as too narrow.", "r²SCAN+U can choose the wrong magnetic order, or give one to a crystal that really has none."], "caution": "Some of these results are doubtful; see the notes after them.", "structure": {"cell": {"a": 3.926, "c": 20.15}, "sites": [["Ba", "4e", 0, 0, 0.1776], ["Ca", "2a", 0, 0, 0], ["Cr", "4e", 0, 0, 0.4081], ["O", "4e", 0, 0, 0.3141], ["O", "8g", 0, 0.5, 0.0758]], "relaxed_in": "r²SCAN+U (U = 1 eV on Cr)", "starting_structure": "a calculated one from the Open Quantum Materials Database"}, "values": {"conductivity_W_per_m_K": 3.1, "conductivity_by_axis_W_per_m_K": {"a": 3.8, "b": 3.8, "c": 1.6}, "isotopically_pure_conductivity_W_per_m_K": 3.1, "conductivity_in_100_nm_grains_W_per_m_K": 2.6, "conductivity_by_axis_within_one_100_nm_grain_W_per_m_K": {"a": 3.2, "b": 3.2, "c": 1.3}, "frequency_below_which_heat_is_carried_in_100_nm_grains_cm-1": {"50%": 81, "90%": 334}, "percent_of_heat_by_the_lowest_three_branches_in_100_nm_grains": 51, "lattice_thermal_diffusivity_mm2_per_s": 1.1, "isochoric_heat_capacity_MJ_per_m3_K": 2.78, "heat_carriers": {"median_free_path_nm": 11, "median_speed_km_per_s": 2.8, "median_lifetime_ps": 4.0, "percent_of_heat_capacity_that_carries_half_the_heat": 1.1}, "heat_carriers_along_the_best_direction": {"median_speed_km_per_s": 2.1, "median_lifetime_ps": 3.7, "percent_of_heat_capacity_that_carries_half_the_heat": 0.92}, "heat_carriers_along_the_worst_direction": {"median_speed_km_per_s": 2.5, "median_lifetime_ps": 7.9, "percent_of_heat_capacity_that_carries_half_the_heat": 0.16}, "frequency_below_which_heat_is_carried_cm-1": {"50%": 70, "90%": 312}, "percent_of_heat_by_frequency_cm-1": {"0 to 50": 30, "50 to 100": 38, "100 to 150": 8, "150 to 200": 7, "200 to 250": 4, "250 to 300": 3, "300 to 350": 3, "350 to 400": 3, "over 400": 4}, "percent_of_heat_by_branch": {"1": 18, "2": 20, "3": 20, "4": 6, "5": 9, "6": 2, "7 to 33": 25}, "modes_that_carry_the_most_heat": [{"branch": 3, "at": "q = (1/11, 0, 0)", "equivalent_wavevectors": 4, "frequency_cm-1": 49, "speed_km_per_s": 5.9, "lifetime_ps": 16, "percent_of_heat": 6.4}, {"branch": 3, "at": "q = (1/11, 0, 1/3)", "equivalent_wavevectors": 8, "frequency_cm-1": 54, "speed_km_per_s": 5.4, "lifetime_ps": 10, "percent_of_heat": 5.5}, {"branch": 2, "at": "q = (1/11, 0, 0)", "equivalent_wavevectors": 4, "frequency_cm-1": 34, "speed_km_per_s": 4.2, "lifetime_ps": 16, "percent_of_heat": 3.2}, {"branch": 2, "at": "q = (1/11, 0, 1/3)", "equivalent_wavevectors": 8, "frequency_cm-1": 37, "speed_km_per_s": 3.9, "lifetime_ps": 9.7, "percent_of_heat": 2.7}, {"branch": 1, "at": "q = (1/11, 0, 1/3)", "equivalent_wavevectors": 8, "frequency_cm-1": 33, "speed_km_per_s": 3.6, "lifetime_ps": 11, "percent_of_heat": 2.5}, {"branch": 2, "at": "q = (1/11, 1/11, 1/3)", "equivalent_wavevectors": 8, "frequency_cm-1": 40, "speed_km_per_s": 3.6, "lifetime_ps": 9.1, "percent_of_heat": 1.9}, {"branch": 3, "at": "q = (0, 0, 1/3)", "equivalent_wavevectors": 2, "frequency_cm-1": 31, "speed_km_per_s": 5.5, "lifetime_ps": 17, "percent_of_heat": 1.9}, {"branch": 1, "at": "q = (1/11, 1/11, 1/3)", "equivalent_wavevectors": 8, "frequency_cm-1": 39, "speed_km_per_s": 3.0, "lifetime_ps": 12, "percent_of_heat": 1.7}], "heat_capacity_weighted_anharmonic_linewidth_percent_of_frequency": 4.2, "cubic_forces_at_classical_thermal_displacements_percent_of_harmonic": 23, "four_phonon_percent_of_heat_carrying_phonons_scattering": 9, "tunnelling_percent_of_conductivity": 14}, "ground_state": {"method": "r²SCAN+U", "program": "dft", "energy_above_hull_meV_per_atom": 39, "magnetic_order": "antiferromagnetic"}, "notes_on_the_results": {"notes": ["The conductivity would be 10% higher without four-phonon scattering, and 1% lower in the relaxation-time approximation.", "Our own correction for the longest sound waves, which phono3py's mesh samples poorly, gives 11% of the conductivity.", "The grains' walls are taken to scatter every phonon. The conductivity in grains includes 0.43 W/(m K) of tunnelling, which was calculated again with the walls' scattering added to the modes' widths. The values by axis within one grain include tunnelling.", "Tunnelling isn't calculated again for the mean values without four-phonon scattering and with one isotope of each element, but is held at 0.42 W/(m K).", "By the fitted force constants, the lowest optical mode at Γ is 64 cm⁻¹, moving the atoms mostly perpendicular to c, with 67% of its kinetic energy on Ba, 17% on Cr and 16% on O; and the lowest mode of the waves that double the cell, at the zone-boundary point q = (0, 0, 1), is 41 cm⁻¹, moving the atoms mostly perpendicular to c, with 70% of its kinetic energy on Ba, 15% on O and 14% on Cr. A mode can be low because its atoms are heavy, so these shares needn't show which atom is held most loosely.", "At 600 K its phonons are strongly damped. Heat then also shifts their frequencies, which is left out, and can change the value by a third or more.", "A separate calculation of its harmonic spectrum, by frozen waves, found no imaginary mode at its own wavevectors."]}, "run_times": {"this_property": ["Drawing of randomly displaced supercells: 1 s on 4 vCPUs (AMD EPYC).", "r²SCAN+U single point, 84 runs (spin-polarised): from 7 s (33 atoms, 12 k-points) to 74 s (55 atoms, 10 k-points) on 16 vCPUs, summing to 32 min.", "PBEsol+U single point, 3 runs (11 atoms, spin-polarised): from 10 s (64 k-points) to 26 s (392 k-points) on 4 vCPUs (Intel Xeon), summing to 56 s.", "PBEsol+U relaxation (11 atoms, 128 k-points, spin-polarised, 6 steps): 24 s on 4 vCPUs (Intel Xeon).", "PBEsol+U single point with band energies, 2 runs (11 atoms, 256 k-points, spin-polarised): 25 s (bands at 4 k-points) and 47 s (bands at 87 k-points) on 4 vCPUs (Intel Xeon).", "PBEsol+U DFPT permittivity and Born charges with their ground state (11 atoms, 256 k-points, 1,728-point k-mesh for the density and further k-points of its own for the field's response, spin-polarised): 1.9 min on 32 vCPUs (Intel Xeon).", "phono3py and FourPhonon, phonon Boltzmann transport with three-phonon scattering and randomly sampled four-phonon processes, after a fit of force constants to given forces (11 atoms, 726 three-phonon q-points): 2.8 min on 16 vCPUs (Intel Xeon).", "Together these used 11 vCPU-hours."]}}